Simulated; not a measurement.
{"formula": "Ag3CoF6", "space_group": "P2_1/c", "property": "electric field gradients and quadrupole couplings", "method": {"name": "r²SCAN+U (U = 2.3 eV on Co)", "program": "dft", "known_error": "In our tests on 74 crystals, none a known magnet or with a U, 83 quadrupole couplings lay typically 10% from the measured ones, but small ones can be far off, and in four salts with nearly degenerate d orbitals Fe's Mössbauer splittings were mostly 1.6 to 3 times too large."}, "notes": ["The gradients are for atoms at rest. Vzz is the tensor's principal value of largest size. A coupling is the size of eQVzz/h, for the isotope's tabulated quadrupole moment Q (Stone, IAEA, INDC(NDS)-0833, 2021). A site's number counts its element's sites in the structure's order.", "The gradients are those of the magnetic state, whose order, uneven filling of the orbitals or slight distortion can give a site a gradient or an asymmetry that the structure's symmetry forbids. Where it makes a site's atoms differ, the largest is given. An NQR line leaves out the hyperfine field of that order, which would split it.", "The remaining notes are on the crystal's structure and ground state.", "In our tests on five chlorides and bromides, the gap in r²SCAN with a U was up to 1.5 eV too narrow. We have tested no fluoride, whose gap may be several eV too narrow.", "r²SCAN+U can choose the wrong magnetic order, or give one to a crystal that really has none."], "caution": "Some of these results are doubtful; see the notes after them.", "structure": {"cell": {"a": 5.738, "b": 6.019, "c": 9.351, "beta": 122.15}, "sites": [["Ag", "2a", 0, 0, 0], ["Ag", "4e", 0.2105, 0.0744, 0.7453], ["Co", "2d", 0.5, 0, 0.5], ["F", "4e", 0.1661, 0.1605, 0.4464], ["F", "4e", 0.2959, 0.7355, 0.436], ["F", "4e", 0.4027, 0.0499, 0.2685]], "relaxed_in": "r²SCAN+U (U = 2.3 eV on Co)", "starting_structure": "a calculated one from the Alexandria database"}, "values": {"sites": {"Ag1": {"Vzz_1e21_V_per_m2": 5.03, "asymmetry": 0.8}, "Ag2": {"Vzz_1e21_V_per_m2": 2.91, "asymmetry": 0.93}, "Co": {"Vzz_1e21_V_per_m2": 19.4, "asymmetry": 0.05, "Vzz_axis": "towards a neighbouring F", "isotope": "59Co", "quadrupole_coupling_size_MHz": 197, "highest_NQR_line_MHz": 42.2}, "F1": {"Vzz_1e21_V_per_m2": 6.0, "asymmetry": 0.48}, "F2": {"Vzz_1e21_V_per_m2": 8.66, "asymmetry": 0.14}, "F3": {"Vzz_1e21_V_per_m2": 6.02, "asymmetry": 0.54}}}, "ground_state": {"method": "r²SCAN+U", "program": "dft", "energy_above_hull_meV_per_atom": 0, "magnetic_order": "antiferromagnetic"}, "notes_on_the_results": {"notes": ["Among the atoms of Co, Vzz lies along 2 different directions.", "By Löwdin's projections, Co's d orbitals hold 6.75 electrons, and dxy + dx²−y² − (dxz + dyz)/2 − dz² is +0.74, with z along the axis of Vzz. These counts move charge from anions to cations, so they compare only between sites with like neighbours, and to about 0.03 electron. A positive imbalance makes Vzz more positive, but uneven p orbitals, which aren't counted, often outweigh it.", "Where the asymmetry is near 1, Vzz's sign and axis say little.", "The remaining notes are on the crystal's structure and ground state.", "The electrons with a U may settle in several states, and this is the lowest that a search found in this cell."]}, "run_times": {"this_property": ["r²SCAN+U single point with electric field gradients (20 atoms, 150 k-points, spin-polarised): 94 s on 16 vCPUs (AMD EPYC).", "r²SCAN+U single point (20 atoms, 150 k-points, spin-polarised): 92 s on 16 vCPUs (AMD EPYC).", "Together these used 50 vCPU-minutes."]}}